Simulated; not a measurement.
{"formula": "Sc6SnSe3S2", "space_group": "C2/m", "property": "plasma frequency and Fermi velocity", "method": {"name": "r²SCAN", "program": "The DFT code and BoltzTraP2 26.3.1", "known_error": "In our tests on 28 metals, its plasma frequencies missed the measured ones by 13% in the median and were mostly too high, most of all in the magnets Fe and FeSn, at 1.7 and 2.6 times the measured."}, "notes": ["BoltzTraP2 interpolated the bands from 5538 irreducible k-points. The sums over the Fermi surface are at 300 K, without spin–orbit coupling. The plasma frequency is Drude's, unscreened. All electrons are taken to have one mean free path λ, which isn't calculated. Correlations that make electrons heavier are left out."], "values": {"plasma_frequency_eV": 2.6, "rms_fermi_velocity_1e5_m_per_s": 3.61, "resistivity_times_mean_free_path_1e-16_ohm_m2": 28.3, "lowest_plasma_frequency_eV": 1.95, "highest_plasma_frequency_eV": 3.45, "resistivity_times_mean_free_path_along_best_axis_1e-16_ohm_m2": 16.9, "resistivity_times_mean_free_path_along_worst_axis_1e-16_ohm_m2": 48.2}, "structure": {"cell": {"a": 16.886, "b": 3.827, "c": 7.778, "beta": 103.47}, "sites": [["Sc", "4i", 0.172, 0, 0.1099], ["Sc", "4i", 0.1754, 0, 0.5713], ["Sc", "4i", 0.492, 0, 0.7364], ["Sn", "2a", 0, 0, 0], ["Se", "2c", 0, 0, 0.5], ["Se", "4i", 0.3355, 0, 0.168], ["S", "4i", 0.3321, 0, 0.6613]], "relaxed_in": "r²SCAN", "starting_structure": "a calculated one from the Alexandria database"}, "ground_state": {"method": "r²SCAN", "program": "dft", "energy_above_hull_meV_per_atom": 82, "magnetic_order": "none"}, "notes_on_the_results": {"notes": ["The plasma frequency is 3.45 eV along b, 2.14 at 3° from the normal to the bc plane and 1.95 at 3° from c, with a root mean square of 2.60. On their own k-mesh, these sums have 0.40 states per eV and atom at the Fermi level.", "The resistivity times λ is 16.9 × 10⁻¹⁶ Ω m² along b, 38.0 at 3° from the normal to the bc plane and 48.2 at 3° from c, with a harmonic mean of 28.3."]}, "run_times": {"this_property": ["r²SCAN single point with band energies, 11 runs (12 atoms, 200 k-points): from 9 s (bands at 262 k-points) to 65 s (bands at 1,846 k-points) on 16 vCPUs, summing to 6.8 min.", "BoltzTraP2, band interpolation and Boltzmann transport, 4 runs (12 atoms, 7 bands): from 3 s (86 irreducible k-points) to 15 s (1,897 irreducible k-points) on 4 vCPUs (Intel Xeon), summing to 25 s.", "BoltzTraP2, band interpolation and Boltzmann transport (12 atoms, 7 bands, 5,538 irreducible k-points): 85 s on 32 vCPUs (AMD EPYC).", "Together these used 2.6 vCPU-hours."]}}